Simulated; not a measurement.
{"formula": "Ta2ZnAl", "space_group": "Amm2", "property": "orbital make-up of the electronic states", "method": {"name": "r²SCAN, with Löwdin's projections of the states", "program": "our DFT code", "known_error": "In our tests on 61 crystals, our DFT code and VASP agreed within 0.05 eV on a centre and 1 point on a share nine times in ten, but another choice of orbitals often changes a share by 10 to 60% of itself, and typically moves a centre by 0.1 eV, or by 0.3 for an early metal's d and 0.7 for a metal's p."}, "notes": ["Our DFT code projects the states on free atoms' orbitals, made orthogonal by Löwdin's method, and our own script averages over energy, so counts and shares are approximate.", "A shell's centre is the mean energy of the middle 80% of its filled states, over all its element's atoms, and its marks are the means around their 10% and 90% points. Its count includes its share of the bonds, so a formally empty shell has one too.", "In our tests against measurement (in arXiv:1505.05245 and arXiv:2007.11150), r²SCAN put the d states of Zn and Cd 1.6 to 3.2 eV too high.", "Energies are from the Fermi level, and states are counted down to −17 eV. A shell may have gaps between its marks, so its centre is a mean and needn't be a level. Weight in a distant band can pull a mark far out, and the centre too.", "Densities of states are of both spins, and are converged to about 5%, except beside narrow peaks and in dips. Those at the Fermi level are averaged over about 0.1 eV, so beside a steep edge they take in its tail.", "The rest of the states lies in shells that aren't named, such as most elements' outer s, or in no orbital, as between the atoms. Most metals' empty p shells aren't projected on, so their neighbours' counts and shares take in part of that weight.", "These states are calculated without spin–orbit coupling, which would split Ta 5d."], "structure": {"cell": {"a": 4.114, "b": 2.979, "c": 10.582}, "sites": [["Ta", "2a", 0, 0, 0], ["Ta", "2b", 0.5, 0, 0.3461], ["Zn", "2a", 0, 0, 0.74], ["Al", "2b", 0.5, 0, 0.608]], "relaxed_in": "r²SCAN", "starting_structure": "a calculated one from the Alexandria database"}, "values": {"filled_shells": {"Ta 5d": {"electrons_per_atom": 4.2, "centre_eV": -2.08, "lower_mark_eV": -5.1, "upper_mark_eV": -0.5}, "Zn 3d": {"electrons_per_atom": 9.9, "centre_eV": -7.56, "lower_mark_eV": -7.8, "upper_mark_eV": -7.1}, "Al 3p": {"electrons_per_atom": 2.6, "centre_eV": -3.4, "lower_mark_eV": -7.3, "upper_mark_eV": -0.9}}, "states_at_the_fermi_level_per_eV_per_atom": 0.45, "mean_states_per_eV_per_atom_in_ranges_from_the_fermi_level": {"−1.5 to 0 eV": 0.76, "−0.3 to 0 eV": 0.49, "0 to 0.3 eV": 0.33, "0 to 1.5 eV": 0.45}, "shares_at_the_fermi_level_percent": {"Ta 5d": 81, "Al 3p": 8, "Zn 3d": 1, "the rest": 10}, "states_at_the_fermi_level_per_eV_per_atom_of_its_element": {"Ta 5d": 0.74, "Zn 3d": 0.015, "Al 3p": 0.15}}, "ground_state": {"method": "r²SCAN", "program": "our DFT code", "energy_above_hull_meV_per_atom": 113, "magnetic_order": "none"}, "notes_on_the_results": {"notes": ["Within 1.5 eV of the Fermi level the density of states, per eV and atom and averaged over about 0.1 eV, is highest (1.24) at −0.90 eV. It stays above half of that from −2.23 to −0.48 eV, which reaches beyond those 1.5 eV. Within 1.5 eV of the Fermi level it is lowest (0.29) at +0.30 eV."]}, "run_times": {"this_property": ["Our DFT code, r²SCAN single point with density of states (4 atoms, 1,296 k-points, 8,464-point k-mesh for the density of states): 18 s on 16 vCPUs (AMD EPYC)."]}}